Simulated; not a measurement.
{"formula": "RuRh2IrGa4", "space_group": "R-3m", "property": "Mössbauer parameters", "of": {"nucleus": "193Ir"}, "method": {"name": "r²SCAN", "program": "dft", "known_error": "These runs use's own PAW data, which differ from the ground state's."}, "notes": ["Spin–orbit coupling is left out, which can move the gradients at and beside Ir. In our tests it moved some heavy elements' by next to nothing, and Bi's in Bi₂Se₃ by over half."], "values": {"sites": {"Ir": {"isomer_shift_mm_per_s": -1.03, "quadrupole_splitting_mm_per_s": 0.4, "Vzz_1e21_V_per_m2": 2.62, "asymmetry": 0, "Vzz_axis": "along c (towards a neighbouring Ga)"}}}, "structure": {"cell": {"a": 4.246, "c": 20.821}, "sites": [["Ru", "3a", 0, 0, 0], ["Rh", "6c", 0, 0, 0.2489], ["Ir", "3b", 0, 0, 0.5], ["Ga", "6c", 0, 0, 0.1237], ["Ga", "6c", 0, 0, 0.3738]], "relaxed_in": "r²SCAN", "starting_structure": "a calculated one from the Alexandria database"}, "ground_state": {"method": "r²SCAN", "program": "dft", "energy_above_hull_meV_per_atom": 3, "magnetic_order": "none"}, "notes_on_the_results": {"notes": ["The parameters are for atoms at rest. Velocities are for the γ ray of 73 keV. The splitting has the sign of eQVzz, for the ground level's tabulated quadrupole moment Q of +751 mb (Stone, IAEA, INDC(NDS)-0833, 2021).", "By Löwdin's projections in the DFT code, Ir's d orbitals hold 8.16 electrons, and dxy + dx²−y² − (dxz + dyz)/2 − dz² is +0.01, with z along the axis of Vzz. These counts move charge from anions to cations, so they compare only between sites with like neighbours, and to about 0.03 electron. A positive imbalance makes Vzz more positive, but uneven p orbitals, which aren't counted, often outweigh it.", "The isomer shift is against Ir metal, from the density at the nucleus by a straight line that is fitted to the measured shifts of 7 sites. So few sites make the known error itself unsure, and five of them are complex ions, which we calculated in salts of our own choice."]}, "run_times": {"this_property": ["r²SCAN single point with electric field gradients (8 atoms, 4,000 k-points): 2.5 min on 4 vCPUs (Intel Xeon).", "r²SCAN single point with electric field gradients on a coarser k-mesh as a check (8 atoms, 1,728 k-points): 28 s on 4 vCPUs (Intel Xeon).", "r²SCAN single point (8 atoms, 864 k-points): 22 s on 4 vCPUs (AMD EPYC).", "Together these used 13 vCPU-minutes."]}}